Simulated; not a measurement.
{"formula": "SrCaAgIn", "space_group": "F-43m", "property": "optical response and colour of a metal", "method": {"name": "r²SCAN", "program": "dft", "known_error": "In our tests on 21 metals, its reflectance near 633 nm missed the measured one by 4 percentage points in the median, but by 19 to 28 in copper, TiN and AuAl₂, and in an earlier test by 38 in VN."}, "notes": ["The spectrum is that of independent particles, without local fields or spin–orbit coupling. The free electrons' damping isn't calculated, but taken as 0.1 eV. The transitions between bands are smeared by 0.1 eV, and their lifetimes, which would smooth peaks and dips, are left out.", "A reflectance is a flat surface's at normal incidence, and the colour is that of its mirror reflection in daylight. They and ε are means over polarisations. The film is free-standing and has that mean ε, and the sunlight is AM1.5G. The sphere is far smaller than the wavelength, and a value for a range is a mean over photon energy. The dip is the lowest clear local minimum from 390 to 750 nm, and its place is only rough.", "r²SCAN puts the filled d bands of Ag too high, so any transitions from them begin too low, in a true metal by some tenths of an eV.", "The lowest plasmon is taken as the first energy at which ε₁ rises through zero with an ε₂ under 2, or under 5 if that zero is sharp. The strongest peak of energy loss can lie far higher. Over 8 eV ε₁ often grazes zero, so the plasmon can be many eV wide, and another zero could have counted. Its energy hasn't been tested against measurement."], "structure": {"cell": {"a": 7.769}, "sites": [["Sr", "4a", 0, 0, 0], ["Ca", "4b", 0.5, 0.5, 0.5], ["Ag", "4c", 0.25, 0.25, 0.25], ["In", "4d", 0.75, 0.75, 0.75]], "relaxed_in": "r²SCAN", "starting_structure": "a calculated one from the Alexandria database"}, "values": {"unscreened_plasma_energy_of_free_electrons_eV": 4.84, "lowest_plasmon_eV": 10.24, "interband_onset_eV": null, "reflectance_percent": {"450 nm": 52, "550 nm": 47, "633 nm": 37, "650 nm": 39}, "permittivity_at_633_nm": {"ε1": -0.1, "ε2": 7.0}, "dip_in_reflectance": {"wavelength_nm": 610, "reflectance_percent": 34}, "interband_ε2": {"0.5 eV": 73, "0.75 eV": 21, "1 eV": 10, "1.25 eV": 6.2, "1.5 eV": 5.4, "2 eV": 6.9, "3 eV": 7.1, "5 eV": 4.7}, "plasmonic_quality_−ε1/ε2_at_633_nm": 0.01, "colour_CIELAB": {"L*": 72, "a*": -8, "b*": -8, "C*": 11}, "sunlight_absorbed_by_an_opaque_piece_percent": 38, "daylight_through_a_10_nm_film_percent": 38, "absorption_of_a_small_sphere_in_water_um2_per_um3": {"400 to 700 nm": 29, "700 to 1350 nm": 12}, "mean_interband_ε2_from_800_to_2500_nm": 17}, "ground_state": {"method": "r²SCAN", "program": "dft", "energy_above_hull_meV_per_atom": 65, "magnetic_order": "none"}, "notes_on_the_results": {"notes": ["The mean ε₁ first rises through zero at 1.96 eV, but with an ε₂ of 7.0 that is too damped to count as a plasmon. The lowest zero that is sharp, or has little loss, is the plasmon at 10.24 eV.", "Up to 8 eV, the mean ε₂ of the transitions between bands has local peaks of 12 at 2.3 eV and 5.3 at 4.8 eV. It is already over 1 at 0.3 eV, the lowest energy that is looked at, so no onset is given. A clear window, in which it stays under 1 just above the plasmon, is looked for only where the plasmon lies under 5 eV.", "Between 0.5 and 5 eV, a small sphere of it in water absorbs with its most prominent peak at 3.76 eV, where its cross-section for each volume is 101 μm² per μm³ and ε is −2.0 + 3.2i. The sphere's plasmon needs ε₁ near −3.5 and a small ε₂."]}, "run_times": {"this_property": ["r²SCAN single point with independent-particle optics (4 atoms, 8×8×8 k-mesh, 70 bands, k·p interpolation between the k-points): 23 s on 4 vCPUs (AMD EPYC)."]}}